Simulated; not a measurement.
{"material": "amorphous SiO₂/largely crystalline HfO₂ with an oxide layer of 75% Ge and 25% B", "family": "dipole layers between amorphous silica and largely crystalline hafnia", "design": {"dopant": "Ge", "codopant": "B", "share": 25}, "added_cations_1e14_per_cm2": {"B": 1.81, "Ge": 5.44}, "method": "Learned potentials made this structure. NEP89 quenched the two films, and PET-MAD relaxed them, and then, with every mass set to 25 u, melted the middle of the stack at 5000 K, held it at 3200 K for 4.5 ps, cooled it to 1400 K in 9 ps and then to 100 K, and relaxed it. r²SCAN at 500 eV (PAW, Γ point, dipole correction) then relaxed it for up to 12 steps, towards 0.12 eV/Å. Atoms tagged 0 stayed where the potentials put them, and those tagged 2 moved as one body. The undoped stacks' and crystalline oxides' values were calculated beforehand in the DFT code, with the same PAW files. A threshold shift is the vacuum step of a blank, which is the same stack with a layer of HfO₂, less this stack's.", "check_against_measurements": "This method missed its check: for six elements, differences between mean shifts were 0.32 V off, where 0.25 was allowed and predicting no change gives 0.44. That supports a large change's direction, and not its size. The other quantities are unchecked. No measured shift was compared for B. No measured shift was compared for Ge.", "limits": "There is no silicon channel, gate metal or fixed charge, and the layer was put at the interface by hand. The potentials have no explicit long-range electrostatics. PET-MAD's energies favour large dipoles more than r²SCAN's do, so it probably exaggerates differences between layers. The slab's free faces can set its gap. The melt's height is fixed by an assumed volume for each oxide, which the added thickness mostly repeats.", "note": "This is one small glass. Its step scatters from glass to glass by 0.6 to 1.2 V, depending on the layer, so only the mean of many is a prediction. A state's shares are as the DFT code divides it among the atoms, and another division would give other shares.", "zero_of_the_shifts": "The blank only adds HfO₂ to HfO₂, which should shift nothing, yet its vacuum step lies 0.26 ± 0.05 V from that of the stack with no layer, for an unknown cause. So the zero of these shifts is unsure by about that much, and those from the blank were mostly more negative than the measured ones. This layer's mean shift is negative from the blank and positive from the stack with no layer, so the calculation doesn't show which way it moves a threshold.", "threshold_shift_of_all_cells_V": {"mean": -0.161, "standard_error": 0.087, "cells": 124, "mean_from_the_stack_with_no_layer": 0.099}, "r2SCAN": {"vacuum_step_hafnia_less_silica_eV": -0.915, "slab_gap_eV": 4.012, "highest_filled_state_shares": {"O": 0.95, "Si": 0.0, "Hf": 0.05, "Ge": 0.0, "B": 0.0}, "lowest_empty_state_shares": {"O": 0.55, "Si": 0.01, "Hf": 0.27, "Ge": 0.16, "B": 0.0}, "threshold_shift_V": -0.939, "largest_force_left_eV_per_angstrom": 0.1, "dopants": {"B": {"effective_coordination_number": 2.91, "oxygen_bond_angstrom": 1.361, "share_of_its_oxygens_on_Si": 0.0, "share_of_its_oxygens_on_Hf": 0.6}, "Ge": {"effective_coordination_number": 4.09, "oxygen_bond_angstrom": 1.769, "share_of_its_oxygens_on_Si": 0.24, "share_of_its_oxygens_on_Hf": 0.57}}, "Si_O_Si_bridges": 45, "oxygens_on_one_Si": 6, "O_O_bonds": 0}, "structure_from_the_learned_potentials": {"cell_angstrom": [10.5, 10.5, 29.0], "elements": "O O O O O O O O O O Si O O Si O Si O Si Si Si O O Si O Si Si O O O O O O O O O Si Si Si Si O O O O Si Si Si Si O O O O O O Si O Si Si Si O Si Si O O O Si O O O O O O O Hf O O Hf O O O Hf Hf O Hf O Hf Hf Hf Hf O Hf O O Hf O O O Hf Hf Hf O O O O O O O O O O O O Hf Hf O Hf Hf O O O Hf O O Hf O O O O O Hf O O O O O O Hf O O Hf O O O O Hf Ge B O Ge O O Ge O O O O O Ge O O O Ge B O O O O Ge", "tags": "00000010100110011001011100111000000101111111001101010010101110101011111111121122221111221121212211222221111222121122121111112121212212212211222211111111111111111111111", "positions_angstrom": [[5.554, 1.892, 6.219], [6.562, 4.452, 5.711], [10.26, 9.547, 7.656], [0.335, 1.472, 8.775], [4.855, 10.169, 7.584], [3.696, 0.195, 5.243], [10.137, 6.863, 10.113], [0.95, 10.071, 5.33], [2.202, 10.464, 12.234], [6.982, 8.707, 7.684], [5.445, 3.518, 6.513], [5.016, 5.319, 12.625], [5.992, 2.012, 13.608], [2.313, 3.588, 6.147], [0.058, 5.784, 7.922], [3.423, 7.459, 9.575], [2.41, 5.427, 12.792], [0.138, 5.9, 6.308], [1.889, 1.726, 8.379], [4.9, 5.194, 10.998], [4.656, 7.613, 8.489], [2.052, 7.078, 8.82], [3.778, 5.389, 13.688], [8.172, 3.946, 9.702], [2.177, 0.62, 5.703], [10.296, 10.442, 8.985], [8.171, 4.3, 12.514], [2.318, 2.964, 11.784], [9.146, 2.073, 11.55], [8.821, 9.131, 5.626], [3.919, 3.954, 6.055], [5.776, 3.847, 8.103], [0.394, 7.495, 5.958], [2.238, 0.575, 7.311], [6.264, 9.827, 5.443], [6.038, 1.488, 12.086], [7.304, 8.705, 6.071], [3.539, 2.407, 10.867], [0.81, 6.129, 9.287], [9.321, 6.631, 12.644], [8.738, 0.008, 9.575], [6.234, 5.514, 10.151], [3.094, 8.75, 10.513], [1.632, 4.438, 11.74], [7.601, 5.665, 6.153], [6.919, 4.729, 8.907], [7.633, 9.805, 10.574], [0.127, 4.334, 12.225], [7.612, 5.646, 7.776], [3.838, 6.321, 10.602], [9.173, 5.46, 5.707], [7.051, 0.225, 11.823], [2.057, 3.175, 7.694], [10.387, 9.056, 6.114], [0.792, 9.815, 10.044], [5.102, 0.3, 6.099], [9.488, 5.081, 13.071], [5.566, 8.991, 8.449], [1.483, 4.96, 10.2], [1.738, 9.302, 11.226], [8.105, 3.303, 11.207], [7.103, 7.134, 5.616], [1.694, 3.662, 16.534], [1.957, 2.213, 5.281], [9.774, 7.639, 11.475], [1.336, 4.87, 5.797], [6.182, 9.421, 9.893], [8.464, 8.547, 11.178], [4.316, 3.774, 10.501], [0.752, 8.221, 11.972], [2.923, 1.636, 9.6], [4.508, 1.334, 11.592], [3.261, 5.812, 19.535], [1.366, 7.082, 20.023], [8.487, 6.809, 20.016], [1.347, 7.215, 22.225], [9.602, 4.065, 18.563], [1.514, 4.612, 19.511], [8.347, 5.85, 23.701], [10.097, 4.55, 23.329], [4.849, 1.966, 22.228], [4.849, 5.847, 23.697], [10.206, 5.759, 19.573], [4.901, 0.055, 18.302], [1.047, 3.057, 18.352], [10.465, 6.546, 15.817], [6.595, 9.799, 23.327], [6.6, 4.554, 23.328], [4.52, 4.339, 19.958], [6.506, 0.746, 19.604], [6.596, 8.327, 21.935], [5.878, 0.444, 15.741], [1.346, 1.965, 22.229], [10.025, 9.262, 18.387], [1.346, 8.655, 23.75], [8.345, 0.597, 23.704], [3.893, 0.454, 16.431], [10.175, 0.326, 19.58], [10.095, 9.801, 23.328], [3.098, 3.076, 21.943], [10.097, 3.077, 21.941], [8.344, 8.656, 23.747], [4.85, 3.407, 23.754], [9.951, 5.059, 14.618], [1.229, 1.716, 20.029], [6.91, 9.265, 19.344], [4.036, 4.702, 17.591], [4.844, 0.597, 23.7], [10.097, 8.326, 21.938], [3.097, 8.328, 21.938], [4.747, 1.602, 20.199], [8.346, 7.215, 22.222], [1.307, 8.43, 18.35], [8.503, 1.412, 14.496], [4.846, 7.215, 22.223], [3.098, 4.55, 23.33], [6.415, 2.79, 18.747], [1.348, 5.846, 23.698], [4.742, 7.148, 20.131], [6.614, 7.342, 19.462], [3.151, 7.189, 17.922], [6.283, 7.456, 17.591], [6.457, 9.415, 17.119], [7.405, 2.986, 16.174], [8.348, 3.408, 23.754], [1.649, 7.738, 15.992], [10.094, 5.798, 21.742], [8.418, 1.528, 20.044], [8.347, 1.964, 22.229], [1.496, 9.718, 19.944], [1.346, 3.404, 23.757], [3.09, 0.549, 21.743], [8.581, 6.991, 16.126], [3.097, 5.8, 21.743], [10.093, 0.548, 21.744], [3.023, 0.54, 19.553], [4.847, 8.655, 23.751], [6.594, 0.549, 21.743], [8.255, 2.528, 17.879], [7.57, 0.609, 17.77], [1.344, 0.596, 23.702], [6.599, 5.799, 21.74], [6.6, 3.077, 21.94], [3.096, 9.802, 23.328], [9.494, 1.326, 13.095], [8.552, 8.17, 15.477], [7.688, 9.149, 15.575], [6.884, 1.731, 15.073], [3.039, 2.318, 18.519], [4.438, 8.955, 16.08], [3.395, 7.55, 16.185], [2.422, 10.178, 17.666], [9.676, 10.057, 13.076], [0.182, 6.584, 17.804], [10.161, 1.606, 17.948], [0.961, 9.904, 14.665], [3.411, 3.733, 16.208], [0.564, 1.934, 13.578], [3.784, 4.024, 14.554], [3.878, 6.579, 14.794], [4.681, 3.225, 18.614], [10.31, 9.465, 14.134], [3.065, 1.129, 14.769], [4.557, 2.454, 16.663], [9.774, 8.313, 14.727], [6.62, 2.69, 11.186], [1.766, 0.692, 13.76]]}, "structure_after_r2SCAN": {"cell_angstrom": [10.5, 10.5, 29.0], "elements": "O O O O O O O O O O Si O O Si O Si O Si Si Si O O Si O Si Si O O O O O O O O O Si Si Si Si O O O O Si Si Si Si O O O O O O Si O Si Si Si O Si Si O O O Si O O O O O O O Hf O O Hf O O O Hf Hf O Hf O Hf Hf Hf Hf O Hf O O Hf O O O Hf Hf Hf O O O O O O O O O O O O Hf Hf O Hf Hf O O O Hf O O Hf O O O O O Hf O O O O O O Hf O O Hf O O O O Hf Ge B O Ge O O Ge O O O O O Ge O O O Ge B O O O O Ge", "tags": "00000010100110011001011100111000000101111111001101010010101110101011111111121122221111221121212211222221111222121122121111112121212212212211222211111111111111111111111", "positions_angstrom": [[5.554, 1.892, 6.219], [6.562, 4.452, 5.711], [10.26, 9.547, 7.656], [0.335, 1.472, 8.775], [4.855, 10.169, 7.584], [3.696, 0.195, 5.243], [10.143, 6.781, 10.139], [0.95, 10.071, 5.33], [2.143, 10.436, 12.289], [6.982, 8.707, 7.684], [5.445, 3.518, 6.513], [4.958, 5.231, 12.619], [5.918, 1.939, 13.58], [2.313, 3.588, 6.147], [0.058, 5.784, 7.922], [3.424, 7.466, 9.588], [2.341, 5.352, 12.723], [0.138, 5.9, 6.308], [1.889, 1.726, 8.379], [4.865, 5.158, 10.991], [4.656, 7.613, 8.489], [2.045, 7.082, 8.845], [3.69, 5.267, 13.644], [8.14, 3.899, 9.687], [2.177, 0.62, 5.703], [10.296, 10.442, 8.985], [8.091, 4.282, 12.461], [2.242, 2.884, 11.757], [9.054, 2.017, 11.582], [8.821, 9.131, 5.626], [3.919, 3.954, 6.055], [5.776, 3.847, 8.103], [0.394, 7.495, 5.958], [2.238, 0.575, 7.311], [6.264, 9.827, 5.443], [5.993, 1.424, 12.06], [7.304, 8.705, 6.071], [3.502, 2.364, 10.868], [0.822, 6.1, 9.282], [9.312, 6.594, 12.652], [8.74, -0.004, 9.579], [6.213, 5.48, 10.159], [3.086, 8.748, 10.539], [1.573, 4.364, 11.67], [7.601, 5.665, 6.153], [6.919, 4.729, 8.907], [7.638, 9.773, 10.566], [0.044, 4.301, 12.083], [7.612, 5.646, 7.776], [3.838, 6.317, 10.602], [9.173, 5.46, 5.707], [7.038, 0.179, 11.82], [2.057, 3.175, 7.694], [10.387, 9.056, 6.114], [0.789, 9.81, 10.047], [5.102, 0.3, 6.099], [9.437, 5.016, 12.995], [5.566, 8.991, 8.449], [1.501, 4.888, 10.128], [1.718, 9.29, 11.243], [8.043, 3.25, 11.188], [7.103, 7.134, 5.616], [1.538, 3.327, 16.434], [1.957, 2.213, 5.281], [9.767, 7.595, 11.47], [1.336, 4.87, 5.797], [6.184, 9.409, 9.888], [8.46, 8.494, 11.136], [4.254, 3.746, 10.503], [0.736, 8.188, 11.958], [2.922, 1.6, 9.585], [4.464, 1.274, 11.565], [3.086, 5.442, 19.429], [1.197, 6.686, 19.945], [8.302, 6.414, 19.915], [1.176, 6.788, 22.146], [9.445, 3.703, 18.494], [1.349, 4.234, 19.386], [8.176, 5.423, 23.622], [9.926, 4.123, 23.251], [4.678, 1.539, 22.149], [4.678, 5.42, 23.618], [10.037, 5.385, 19.484], [4.768, -0.243, 18.2], [0.904, 2.686, 18.232], [10.269, 6.398, 15.748], [6.424, 9.372, 23.248], [6.429, 4.127, 23.249], [4.271, 3.902, 19.841], [6.33, 0.402, 19.531], [6.424, 7.9, 21.856], [5.649, 0.24, 15.658], [1.175, 1.538, 22.151], [9.847, 8.924, 18.31], [1.175, 8.228, 23.672], [8.174, 0.17, 23.626], [3.698, 0.272, 16.453], [10.006, -0.025, 19.5], [9.924, 9.374, 23.249], [2.927, 2.649, 21.865], [9.926, 2.65, 21.863], [8.173, 8.229, 23.668], [4.679, 2.98, 23.676], [9.904, 4.898, 14.531], [1.105, 1.354, 19.932], [6.741, 8.938, 19.259], [3.799, 4.446, 17.511], [4.672, 0.17, 23.621], [9.926, 7.899, 21.859], [2.926, 7.901, 21.859], [4.556, 1.186, 20.138], [8.175, 6.788, 22.144], [1.135, 8.091, 18.314], [8.336, 1.172, 14.514], [4.675, 6.788, 22.145], [2.927, 4.123, 23.251], [6.244, 2.446, 18.704], [1.177, 5.419, 23.62], [4.599, 6.73, 20.038], [6.45, 7.026, 19.352], [2.964, 6.91, 17.854], [6.072, 7.175, 17.487], [6.254, 9.134, 16.992], [7.252, 2.763, 16.172], [8.177, 2.98, 23.676], [1.48, 7.521, 15.911], [9.923, 5.371, 21.664], [8.252, 1.164, 19.968], [8.176, 1.537, 22.151], [1.305, 9.342, 19.911], [1.175, 2.977, 23.679], [2.918, 0.122, 21.665], [8.357, 6.802, 15.93], [2.926, 5.372, 21.665], [9.922, 0.121, 21.666], [2.845, 0.164, 19.502], [4.676, 8.228, 23.672], [6.423, 0.122, 21.665], [8.099, 2.199, 17.841], [7.4, 0.286, 17.667], [1.173, 0.169, 23.623], [6.428, 5.372, 21.662], [6.429, 2.65, 21.862], [2.924, 9.375, 23.25], [9.342, 1.228, 13.118], [8.337, 8.012, 15.335], [7.391, 8.918, 15.367], [6.703, 1.528, 15.07], [2.91, 1.845, 18.274], [4.223, 8.778, 16.016], [3.221, 7.349, 16.144], [2.261, 9.806, 17.648], [9.614, 9.97, 13.057], [-0.031, 6.265, 17.716], [10.0, 1.255, 17.878], [0.841, 9.846, 14.698], [3.238, 3.488, 16.083], [0.397, 1.881, 13.608], [3.632, 3.874, 14.46], [3.784, 6.425, 14.767], [4.525, 2.903, 18.431], [10.192, 9.396, 14.164], [2.87, 1.116, 14.853], [4.494, 2.296, 16.566], [9.634, 8.268, 14.764], [6.56, 2.633, 11.158], [1.615, 0.656, 13.792]]}, "run_times": ["melt and quench of 2 cells with the learned potential PET-MAD, 64 runs (167 atoms): 2,628 to 5,734 s each on 4 vCPUs (AMD EPYC, Intel Xeon).", "r²SCAN relaxation, 127 runs (167 atoms): 89 to 947 s each on 16 vCPUs (AMD EPYC, Intel Xeon).", "HSE06 single point, 4 runs (167 atoms): 550 to 1,149 s each on 16 vCPUs (AMD EPYC, Intel Xeon)."]}